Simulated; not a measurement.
{"formula": "Pt3AgZn2", "space_group": "P4/mmm", "property": "surface energy and work function", "of": {"face": "(1 0 0)", "termination": "half a plane of Pt, with AgZn2 at 1.42 Å beneath it as cut"}, "method": {"name": "r²SCAN on a slab", "program": "dft", "known_error": "In our r²SCAN tests, work functions were 0.2 eV too low on average and up to 0.7 (37 faces of 16 crystals), and five elements' mean surface energies within 21% of measurement; compounds' are untested."}, "notes": ["The surface stress is rough: in our test on one face of a metal, it went from 0.8 to 1.9 N/m with the mesh and the thickness.", "The cut leaves half of one plane on each side, and a face that ends in a whole plane can have very different values.", "The slab is bare and stoichiometric. A learned potential (PET-OMat) chose its cut and starting positions, from which r²SCAN relaxed it. A reconstruction may have been missed, and no other thickness was tried.", "The values leave out spin–orbit coupling."], "values": {"surface_energy_J_per_m2": 1.61, "work_function_eV": 4.56, "tensile_surface_stress_averaged_over_directions_N_per_m": 1.6, "outer_atoms_move_out_from_slab_middle_A": {"Pt": -0.28}}, "structure": {"cell": {"a": 2.846, "c": 10.987}, "sites": [["Pt", "1a", 0, 0, 0], ["Pt", "2g", 0, 0, 0.3125], ["Ag", "1d", 0.5, 0.5, 0.5], ["Zn", "2h", 0.5, 0.5, 0.1597]], "relaxed_in": "r²SCAN", "starting_structure": "a calculated one from the Alexandria database", "slab": {"atoms": 60, "thickness_A": 14.2, "surface_cell": {"a": 2.85, "b": 21.97, "gamma": 90.0}}}, "ground_state": {"method": "r²SCAN", "program": "dft", "energy_above_hull_meV_per_atom": 10, "magnetic_order": "none"}, "notes_on_the_results": {"notes": ["The cut breaks 25.6 Pt–Zn (2.62 to 2.67 Å), 12.8 Pt–Ag (2.88 Å), 9.6 Pt–Pt (2.85 Å), 6.4 Zn–Zn (2.85 Å) and 3.2 Ag–Ag (2.85 Å) bonds per nm², for the two new faces together."]}, "run_times": {"this_property": ["The learned potential PET-OMat, first guess at the structure, which DFT may not use (6 atoms): 9 s on 4 vCPUs (AMD EPYC).", "The learned potential PET-OMat, screening and relaxations of candidate slabs, 3 runs (at most 112 atoms): from 15 s (1 face) to 3.6 min (14 faces) on 16 vCPUs (AMD EPYC), summing to 4.9 min.", "r²SCAN relaxation in a fixed cell, 2 runs (cell with vacuum): 23 s (30 atoms, 39 k-points, 5 steps) and 50 s (60 atoms, 26 k-points, 4 steps) on 16 vCPUs (AMD EPYC).", "r²SCAN relaxation in a fixed cell (6 atoms, 169 k-points, cell with vacuum, 4 steps): 15 s on 4 vCPUs (Intel Xeon).", "r²SCAN single point, 3 runs: from 36 s (12 atoms, 1,311 k-points) to 93 s (60 atoms, 57 k-points, cell with vacuum) on 16 vCPUs, summing to 2.8 min.", "r²SCAN single point, 3 runs (6 atoms): from 26 s (361 k-points, cell with vacuum) to 69 s (2,204 k-points) on 4 vCPUs (Intel Xeon), summing to 2.0 min.", "Together these used 2.5 vCPU-hours.", "These runs were for 3 cuts of its faces together."]}}